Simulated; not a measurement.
{"formula": "YMnF5", "space_group": "C2/c", "property": "relaxed structure and formation energy", "method": {"name": "r²SCAN+U (U = 1.7 eV on Mn)", "program": "dft", "known_error": "On oxides and halides with a U in our tests, it missed measured formation enthalpies by 0.03 eV per atom and volumes by 1% on average. Its competing phases and elements may have used any of our builds. Put on one zero, their energies agreed within 0.13 meV per atom in nine of ten, but about one magnetic run in fifty ended in another state."}, "notes": ["A learned potential took the relaxation's first steps, and DFT finished it. No distortion of lower symmetry was looked for, except any that an order of spins or orbitals brings, so the crystal may be unstable against one.", "The hull is built from a list of measured and predicted phases of these elements, in the same method. Most of those were relaxed by a learned potential and then loosely by DFT, which in a few left the potential's cell as it was.", "The energies of the metals with a U, and of O₂, F₂ and Cl₂, each have a shift that is fitted to measured formation enthalpies.", "In our tests on fluorides of Cr and Co, the method favoured the metal's higher valence by about 0.2 eV per metal atom, which bears on the energy above the hull.", "A label such as F1 counts that element's sites, in the structure's order.", "The formation energy is relative to hcp Y (ferromagnetic in r²SCAN, unlike the real metal; the moments lower that metal by about 40 meV per Y atom), Mn's fitted energy and F₂'s fitted energy.", "In our tests on five chlorides and bromides, the gap in r²SCAN with a U was up to 1.5 eV too narrow. We have tested no fluoride, whose gap may be several eV too narrow.", "r²SCAN+U can choose the wrong magnetic order, or give one to a crystal that really has none."], "structure": {"cell": {"a": 9.132, "b": 6.852, "c": 7.591, "beta": 113.96}, "sites": [["Y", "4e", 0, 0.4493, 0.25], ["Mn", "4a", 0, 0, 0], ["F", "4e", 0, 0.1238, 0.25], ["F", "8f", 0.009, 0.3187, 0.963], ["F", "8f", 0.245, 0.0287, 0.6288]], "relaxed_in": "r²SCAN+U (U = 1.7 eV on Mn)", "before_relaxation": {"source": "a calculated one from the Alexandria database", "space_group": "C2/c", "cell": {"a": 9.249, "b": 6.917, "c": 7.706, "beta": 114.17}, "sites": [["Y", "4e", 0, 0.4502, 0.25], ["Mn", "4a", 0, 0, 0], ["F", "4e", 0, 0.1241, 0.25], ["F", "8f", 0.0088, 0.3185, 0.9625], ["F", "8f", 0.2456, 0.0267, 0.6282]]}}, "values": {"formation_energy_eV_per_atom": -3.768, "energy_above_hull_meV_per_atom": 70, "band_gap_eV": 4.38, "gap_is_direct": false, "least_direct_gap_eV": 4.44, "density_g_per_cm3": 3.65, "volume_Å3_per_atom": 15.5, "magnetic_order": "antiferromagnetic", "kind_of_order_is_decided_in_this_method": true, "net_moment_μB_per_formula_unit": 0.0, "dimensions_of_bonding": 3, "is_polar": false, "nearest_neighbours_Å": {"Mn–F": 2.06, "Y–F": 2.13}, "neighbours": {"Y": "7 F at 2.13 to 2.39 Å [distorted YF₇ pentagonal bipyramid]", "Mn": "6 F (2 at 2.06, 2 at 2.08 and 2 at 2.21 Å) [MnF₆ octahedron, angles 74 to 106°]", "F1": "2 Mn at 2.08 Å and 1 Y at 2.23 Å", "F2": "1 Mn at 2.21 Å and 2 Y at 2.25 and 2.39 Å", "F3": "1 Mn at 2.06 Å and 1 Y at 2.13 Å"}, "shortest_distances_of_other_pairs_Å": {"Y–Mn": 3.62, "Mn–Mn": 3.8, "Y–Y": 3.86}, "lowest_mixture_of_other_formulas": [{"formula": "YF3", "space_group": "Pnma", "share_of_atoms": 0.571, "formation_energy_eV_per_atom": -4.502, "structure_is_from": "the Materials Project"}, {"formula": "MnF2", "space_group": "P4_2/mnm", "share_of_atoms": 0.429, "formation_energy_eV_per_atom": -2.953, "structure_is_from": "the Materials Project"}], "energy_above_that_mixture_meV_per_atom": 70}, "notes_on_the_results": {"notes": ["Through its 7 F, Y shares edges with 2 Y and 2 Mn, and corners with 4 Mn. Through its 6 F, Mn shares edges with 2 Y, and corners with 4 Y and 2 Mn (Mn–F–Mn 132°).", "Another structure of this formula, one from the Materials Project in space group Immm, lies 126 meV per atom above the crystal.", "Occupations of the d shells' natural orbitals, out of 1 for each spin, with U = 1.7 eV on Mn: Mn, majority 1.00 × 3, 0.99 × 2 and minority 0.08, 0.06, 0.03, 0.02 × 2.", "The band gap is indirect, from the zone-boundary point k = (0.5, 0.5, −0.5) to Γ. The least direct gap lies at Γ. Here k is in the reciprocal axes of the conventional cell."]}, "run_times": {"relaxation_and_ground_state": ["The learned potential PET-OMat, first guess at the structure, which DFT may not use (14 atoms): 11 s on 4 vCPUs (AMD EPYC).", "r²SCAN+U single point, 5 runs (14 atoms, spin-polarised): from 8 s (48 k-points, light settings) to 13 s (4×4×4 k-mesh, light settings) on 4 vCPUs (AMD EPYC), summing to 51 s.", "r²SCAN+U single point, 8 runs (spin-polarised): from 8 s (28 atoms, 24 k-points, light settings) to 21 s (14 atoms, 192 k-points) on 16 vCPUs, summing to 1.8 min.", "r²SCAN+U relaxation (14 atoms, 48 k-points, spin-polarised, 6 steps): 15 s on 16 vCPUs (Intel Xeon).", "r²SCAN+U single point with band energies, 2 runs (14 atoms, 192 k-points, spin-polarised): 15 s (bands at 36 k-points) and 27 s (bands at 169 k-points) on 16 vCPUs (AMD EPYC).", "Together these used 48 vCPU-minutes."]}}